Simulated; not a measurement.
{"formula": "Ni3Mn(PO4)4", "space_group": "Pm", "property": "electric field gradients and quadrupole couplings", "method": {"name": "r²SCAN+U (U = 2.4 eV on Ni and 1.7 eV on Mn)", "program": "our DFT code", "known_error": "In our tests on 74 crystals, none a known magnet or with a U, 83 quadrupole couplings lay typically 10% from the measured ones, but small ones can be far off, and in four salts with nearly degenerate d orbitals Fe's Mössbauer splittings were mostly 1.6 to 3 times too large."}, "notes": ["The gradients are for atoms at rest. Vzz is the tensor's principal value of largest size. A coupling is the size of eQVzz/h, for the isotope's tabulated quadrupole moment Q (Stone, IAEA, INDC(NDS)-0833, 2021). A site's number counts its element's sites in the structure's order.", "The gradients are those of the magnetic state, whose order, uneven filling of the orbitals or slight distortion can give a site a gradient or an asymmetry that the structure's symmetry forbids. Where it makes a site's atoms differ, the largest is given. An NQR line leaves out the hyperfine field of that order, which would split it.", "The remaining notes are on the crystal's structure and ground state.", "r²SCAN+U can choose the wrong magnetic order, or give one to a crystal that really has none."], "caution": "Some of these results are doubtful; see the notes after them.", "structure": {"cell": {"a": 4.68, "b": 5.637, "c": 9.623, "beta": 89.89}, "sites": [["Ni", "1a", 0, 0, 0], ["Ni", "1a", 0.3789, 0, 0.5065], ["Ni", "1b", 0.5024, 0.5, 0.0453], ["Mn", "1b", 0.8867, 0.5, 0.5491], ["P", "1a", 0.5508, 0, 0.1817], ["P", "1a", 0.8391, 0, 0.6909], ["P", "1b", 0.0516, 0.5, 0.8646], ["P", "1b", 0.3191, 0.5, 0.3659], ["O", "1a", 0.1572, 0, 0.6743], ["O", "1a", 0.2279, 0, 0.1612], ["O", "1a", 0.6026, 0, 0.3364], ["O", "1a", 0.7539, 0, 0.8431], ["O", "1b", 0.1155, 0.5, 0.7069], ["O", "1b", 0.2688, 0.5, 0.2119], ["O", "1b", 0.6375, 0.5, 0.3968], ["O", "1b", 0.7302, 0.5, 0.881], ["O", "2c", 0.1546, 0.294, 0.4431], ["O", "2c", 0.2055, 0.2886, 0.9367], ["O", "2c", 0.6902, 0.215, 0.6127], ["O", "2c", 0.7069, 0.2107, 0.1079]], "relaxed_in": "r²SCAN+U (U = 2.4 eV on Ni and 1.7 eV on Mn)", "starting_structure": "a calculated one from the Alexandria database"}, "values": {"sites": {"Ni1": {"Vzz_1e21_V_per_m2": 1.22, "asymmetry": 0.54, "isotope": "61Ni", "quadrupole_coupling_size_MHz": 4.77, "highest_NQR_line_MHz": 2.5}, "Ni2": {"Vzz_1e21_V_per_m2": -7.12, "asymmetry": 0.02, "isotope": "61Ni", "quadrupole_coupling_size_MHz": 27.9, "highest_NQR_line_MHz": 14.0}, "Ni3": {"Vzz_1e21_V_per_m2": 1.92, "asymmetry": 0.48, "isotope": "61Ni", "quadrupole_coupling_size_MHz": 7.5, "highest_NQR_line_MHz": 3.89}, "Mn": {"Vzz_1e21_V_per_m2": -2.67, "asymmetry": 0.78, "Vzz_axis": "towards a neighbouring O", "isotope": "55Mn", "quadrupole_coupling_size_MHz": 21.3, "highest_NQR_line_MHz": 5.84}, "P1": {"Vzz_1e21_V_per_m2": 1.89, "asymmetry": 0.92}, "P2": {"Vzz_1e21_V_per_m2": -3.17, "asymmetry": 0.79}, "P3": {"Vzz_1e21_V_per_m2": -1.29, "asymmetry": 0.3}, "P4": {"Vzz_1e21_V_per_m2": -3.06, "asymmetry": 0.82}, "O1": {"Vzz_1e21_V_per_m2": 9.11, "asymmetry": 0.49, "isotope": "17O", "quadrupole_coupling_size_MHz": 5.64, "highest_NQR_line_MHz": 1.62}, "O2": {"Vzz_1e21_V_per_m2": 10.2, "asymmetry": 0.88, "isotope": "17O", "quadrupole_coupling_size_MHz": 6.33, "highest_NQR_line_MHz": 1.71}, "O3": {"Vzz_1e21_V_per_m2": 8.49, "asymmetry": 0.94, "isotope": "17O", "quadrupole_coupling_size_MHz": 5.25, "highest_NQR_line_MHz": 1.4}, "O4": {"Vzz_1e21_V_per_m2": 10.4, "asymmetry": 0.8, "isotope": "17O", "quadrupole_coupling_size_MHz": 6.44, "highest_NQR_line_MHz": 1.76}, "O5": {"Vzz_1e21_V_per_m2": 11.0, "asymmetry": 0.6, "isotope": "17O", "quadrupole_coupling_size_MHz": 6.82, "highest_NQR_line_MHz": 1.93}, "O6": {"Vzz_1e21_V_per_m2": 9.96, "asymmetry": 0.42, "isotope": "17O", "quadrupole_coupling_size_MHz": 6.17, "highest_NQR_line_MHz": 1.79}, "O7": {"Vzz_1e21_V_per_m2": 11.1, "asymmetry": 0.3, "isotope": "17O", "quadrupole_coupling_size_MHz": 6.87, "highest_NQR_line_MHz": 2.03}, "O8": {"Vzz_1e21_V_per_m2": 9.43, "asymmetry": 0.82, "isotope": "17O", "quadrupole_coupling_size_MHz": 5.84, "highest_NQR_line_MHz": 1.59}, "O9": {"Vzz_1e21_V_per_m2": -10.7, "asymmetry": 0.28, "isotope": "17O", "quadrupole_coupling_size_MHz": 6.61, "highest_NQR_line_MHz": 1.95}, "O10": {"Vzz_1e21_V_per_m2": -10.6, "asymmetry": 0.54, "isotope": "17O", "quadrupole_coupling_size_MHz": 6.54, "highest_NQR_line_MHz": 1.87}, "O11": {"Vzz_1e21_V_per_m2": -10.0, "asymmetry": 0.95, "isotope": "17O", "quadrupole_coupling_size_MHz": 6.2, "highest_NQR_line_MHz": 1.65}, "O12": {"Vzz_1e21_V_per_m2": -10.9, "asymmetry": 0.41, "isotope": "17O", "quadrupole_coupling_size_MHz": 6.77, "highest_NQR_line_MHz": 1.97}}}, "ground_state": {"method": "r²SCAN+U", "program": "our DFT code", "energy_above_hull_meV_per_atom": 101, "magnetic_order": "ferromagnetic"}, "notes_on_the_results": {"notes": ["By Löwdin's projections, Mn's d orbitals hold 4.90 electrons, and dxy + dx²−y² − (dxz + dyz)/2 − dz² is +0.07, with z along the axis of Vzz. These counts move charge from anions to cations, so they compare only between sites with like neighbours, and to about 0.03 electron. A positive imbalance makes Vzz more positive, but uneven p orbitals, which aren't counted, often outweigh it.", "The gradient at Ni1, Ni2 and Ni3 is less sure than the known error says. In our repeats of gradients over 0.3 × 10²¹ V/m² that passed our other checks, our DFT code's and VASP's sizes differed by over a quarter at 17 of 48 sites of Ni and 12 of 44 of Ir, against 4% of all others.", "At Ni1, Ni2, Ni3, P1, P2, P3, P4, O1, O2, O3, O4, O5, O6, O7, O8, O9, O10, O11 and O12, a coarser mesh of k-points may change the gradient by up to a quarter, or by 0.04 × 10²¹ V/m² where it is small.", "Where the asymmetry is near 1, Vzz's sign and axis say little.", "The remaining notes are on the crystal's structure and ground state.", "The electrons with a U may settle in several states, and this is the lowest that a search found in this cell.", "The crystal comes out as a metal with its U, which suits insulators: a U favours moments, and an order of charges or orbitals that would open a gap can be missed."]}, "run_times": {"this_property": ["Our DFT code, r²SCAN+U single point with electric field gradients, 2 runs (24 atoms, spin-polarised): 2.5 min (378 k-points) and 5.0 min (770 k-points) on 16 vCPUs (AMD EPYC).", "Our DFT code, r²SCAN+U single point (24 atoms, 392 k-points, spin-polarised): 4.2 min on 16 vCPUs (AMD EPYC).", "Together these used 3.1 vCPU-hours."]}}